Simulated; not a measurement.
{"formula": "Y4Al2O9", "space_group": "P2_1/c", "property": "point defect", "of": {"defect": "interstitial O"}, "method": {"name": "r²SCAN supercell at one k-point, searched from several starting structures in PBEsol, corrected for its size, and set against HSE06's band edges", "program": "VASP 6.6.1, with our DFT code for the band edges and the permittivity, and pydefect 0.10.1 for the correction", "known_error": "This sort of defect wasn't checked systematically, but donors' levels deeper than 0.1 eV were 0.4 eV from measured ones on average, and anion vacancies' 0.6 eV; formation energies were 0.5 eV off for Schottky and Frenkel pairs, nearly all in halides, and a like calculation of neutral oxygen vacancies was 0.8 eV off."}, "notes": ["Charges from +2 to −2 were calculated, in a supercell of 120 atoms whose images lie 11.2 Å apart. There, at one mean-value k-point, away from Γ, VASP relaxed 17 defect structures with PBEsol, and then, with r²SCAN, the best at each charge that the defect held. A relaxation stops, often at its first step in the second functional, once it is predicted to gain under 4 meV more in the first or 8 meV in the second, and that gain is counted. One that runs out of steps may have up to 50 meV left. The size correction (after Kumagai and Oba) uses a static permittivity of 12.4 to 14.3 by axis.", "The remaining notes are on the crystal's structure and ground state.", "The gap in r²SCAN is typically 20 to 30% too narrow, by our tests."], "caution": "Some of these results are doubtful; see the notes after them.", "values": {"host_band_gap_eV": 6.13, "stable_charges": [2, 1, 0, -2], "transition_levels": [{"charges": "+2/+1", "above_valence_band_eV": 0.02, "below_conduction_band_eV": 6.11}, {"charges": "+1/0", "above_valence_band_eV": 1.11, "below_conduction_band_eV": 5.02}, {"charges": "0/-2", "above_valence_band_eV": 2.55, "below_conduction_band_eV": 3.58}], "formation_energy_with_fermi_level_at_valence_band_top_eV": {"+2": 0.53, "+1": 0.55, "0": 1.66, "-1": 4.46, "-2": 6.75}, "formation_energy_with_fermi_level_in_mid_gap_eV": 0.63, "growth_for_these_energies": {"favours_the_defect": "most", "chemical_potentials_from_elements_at_0_K_eV": {"O": -1.1}, "in_equilibrium_with": ["the phases into which the crystal would decompose, in its place", "O₂ gas at 1000 K and 1 bar"]}, "opposite_growth": {"chemical_potentials_from_elements_at_0_K_eV": {"O": -5.55}, "in_equilibrium_with": ["the phases into which the crystal would decompose, in its place", "solid Y₂O₃ from the Materials Project", "solid YAl₂ from the Materials Project"], "adds_to_formation_energy_eV": 4.45}, "unpaired_electrons": {"+2": 0, "+1": 1, "0": 0, "-2": 0}, "capture_of_a_carrier": {"charge_before": 0, "captures": "electron", "zero_phonon_line_eV": 3.33, "relaxation_energy_eV": 3.68, "mean_phonon_energy_meV": null, "huang_rhys_factor": null, "classical_barrier_to_nonradiative_capture_eV": null, "emission_peak_if_radiative_eV": null, "emission_width_at_300_K_eV": null}}, "structure": {"cell": {"a": 7.347, "b": 10.415, "c": 11.135, "beta": 108.35}, "sites": [["Y", "4e", 0.0852, 0.117, 0.4117], ["Y", "4e", 0.2321, 0.6118, 0.7131], ["Y", "4e", 0.2764, 0.0941, 0.8051], ["Y", "4e", 0.4092, 0.6326, 0.0587], ["Al", "4e", 0.0883, 0.6801, 0.3842], ["Al", "4e", 0.4551, 0.1748, 0.1243], ["O", "4e", 0.0258, 0.5244, 0.3293], ["O", "4e", 0.0332, 0.2286, 0.7477], ["O", "4e", 0.1134, 0.7366, 0.5366], ["O", "4e", 0.1891, 0.0033, 0.6064], ["O", "4e", 0.3185, 0.7228, 0.3824], ["O", "4e", 0.3218, 0.2366, 0.9779], ["O", "4e", 0.3334, 0.0002, 0.3911], ["O", "4e", 0.4329, 0.0104, 0.1414], ["O", "4e", 0.4759, 0.2418, 0.7659]], "relaxed_in": "r²SCAN", "starting_structure": "a calculated one from the Materials Project"}, "ground_state": {"method": "r²SCAN", "program": "our DFT code", "energy_above_hull_meV_per_atom": 22, "magnetic_order": "none"}, "notes_on_the_results": {"notes": ["Aligned by the mean electrostatic potential, HSE06's valence-band top lies 0.77 eV below r²SCAN's, and its conduction-band bottom 0.21 eV above r²SCAN's, whose gap is 5.14 eV with the supercell's settings. Unless it is said below, a deep level stays put while those edges move, so its depth changes by that edge's shift.", "The level (0/−2) takes more than one electron at once (negative U), and there the charge −1 lies 0.25 eV higher.", "At a charge of −2, it has 2 Al at 1.82 Å and 1 Y at 2.24 Å. At a charge of 0, it has 1 O at 1.51 Å, and one O atom has moved 0.9 Å away from it. At a charge of +1, with one unpaired electron and 78% of the atoms' spin on three O, it has 1 O at 1.41 Å. At a charge of +2, it has 1 O at 1.35 Å.", "These energies put the crystal 22 meV per atom above its competing phases of other formulas, which is within the functional's error, so it is taken as level with them, which narrows the chemical potentials' range or fixes them. From its element at 0 K, whatever else that would form, it costs 1.10 eV less.", "At a charge of 0 the defect can capture an electron from the conduction-band bottom, which frees 3.33 eV. The atoms then rearrange, by 24.2 amu^½ Å in mass-weighted distance, and give 3.68 eV to phonons, which is more than that, so it gives off no light. Of that relaxation, 0.29 eV is the correction for the cell's size, mostly for the ions' polarisation beyond it. The motion and its forces are only those within the cell. An atom moves by 1.5 Å or more, so that distance is too long if a like site lies nearer. By the forces that set off that motion, the phonons' mean energy is 56 meV, and so the Huang–Rhys factor is 65. The two states' parabolas cross 0.01 eV up, which is the classical barrier to capture without light. Any error in HSE06's gap passes into these energies. This capture is at the level (0/−1), 2.79 eV above the valence-band top and 3.33 eV below the conduction-band bottom. That isn't among the levels above, since the state at a charge of −1 misses being stable by 0.25 eV where it comes nearest. In that state, with one unpaired electron and 64% of the atoms' spin on one O, it has 2 Al at 1.85 to 1.87 Å. One pair of parabolas doesn't describe so long a move, so the phonons' energy, the Huang–Rhys factor and the barrier can't be trusted. The electron is taken from its band's edge, though by this method it first traps itself in this crystal, by perhaps 0.42 eV, which would lower the zero-phonon line by as much. In our tests in GaN, this method's emission peaks were 0.15 to 0.9 eV too low.", "That near the valence-band top, and at so high a charge, (+2/+1) may not lie in the gap at all, given the error of the correction for the cell's size.", "O₂ is taken as no richer than at 1000 K and 1 bar, and all else is at 0 K. With the Fermi level less than 2.75 eV below the conduction-band bottom its energy is below zero, so it would form until it had pushed the Fermi level back.", "The level (+2/+1) lies inside r²SCAN's own valence band, and would leave the gap if it moved with that edge to HSE06's. By this method, the last hole at a charge of +2 and +1 is bound hardly more deeply, if at all, than one that traps itself in the perfect crystal, which gains 0.97 eV with its self-interaction avoided. So it may belong or pass to the host, and those charges may not be stable. Each charge's spin was chosen in PBEsol, at a k-point that splits degenerate levels, so a higher one may be the true one. Only its likeliest places were calculated, so a lower one may have been missed. Only the nearest neighbours are listed, so longer bonds may be left out. HSE06 often makes so wide a gap too narrow, by a few tenths of an eV or, in the widest, by over 2 eV, so levels may lie further from one edge or both than is given, and one just inside the true gap may be missed. The edges' error also passes into the formation energies of charged states, and of those with a shallow or localised carrier.", "Another form of this crystal is 2 meV per atom lower, so this one may be unstable to a distortion that this supercell can't hold."]}, "run_times": {"this_property": ["Our DFT code, r²SCAN single point (60 atoms, 12 k-points): 17 s on 16 vCPUs (AMD EPYC).", "Our DFT code, HSE06 single point with band energies (60 atoms, 6 k-points, bands at 1 k-point): 2.3 min on 32 vCPUs (AMD EPYC).", "Our DFT code, r²SCAN single point with band energies (60 atoms, 36 k-points, bands at 4 k-points): 21 s on 16 vCPUs (AMD EPYC).", "Our DFT code, r²SCAN DFPT Γ-point phonons, permittivity and Born charges with their ground state (60 atoms, 12 k-points, further k-points of its own for the field's response): 6.9 min on 16 vCPUs (AMD EPYC).", "pydefect, finite-size charge corrections, 18 runs: 2 to 3 s each on 4 vCPUs, summing to 44 s.", "Its runs, timed or not, include those on the perfect crystal, and any on an element, but not those behind its hull of competing phases."]}}